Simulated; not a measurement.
{"formula": "CaBi3O6", "space_group": "R-3", "property": "surface energy and work function", "of": {"face": "(3 -2 -1 2)", "termination": "half a plane of O, with 2 O (out of 3 O) at 0.41 Å, O (out of 3 O) at 0.71 Å, half a plane of O at 0.96 Å and O at 1.22 Å beneath it as cut"}, "method": {"name": "r²SCAN on a slab", "program": "dft", "known_error": "In our r²SCAN tests, work functions were 0.2 eV too low on average and up to 0.7 (37 faces of 16 crystals), and five elements' mean surface energies within 21% of measurement; compounds' are untested."}, "notes": ["The surface stress is rough: in our test on one face of a metal, it went from 0.8 to 1.9 N/m with the mesh and the thickness.", "The cut isn't flat, but goes round some atoms.", "The slab is bare and stoichiometric. A learned potential (PET-OMat) chose its cut and starting positions, from which r²SCAN relaxed it, with its middle held. A reconstruction may have been missed, and no other thickness was tried.", "The values leave out spin–orbit coupling."], "caution": "Some of these results are doubtful; see the notes after them.", "structure": {"cell": {"a": 9.705, "c": 11.803}, "sites": [["Ca", "3a", 0, 0, 0], ["Ca", "3b", 0, 0, 0.5], ["Bi", "18f", 0.0282, 0.2637, 0.2153], ["O", "18f", -0.0282, 0.2011, 0.4008], ["O", "18f", 0.0395, 0.1889, 0.8619]], "relaxed_in": "r²SCAN", "starting_structure": "a calculated one from the Alexandria database", "slab": {"atoms": 80, "thickness_A": 11.2, "surface_cell": {"a": 9.66, "b": 11.88, "gamma": 89.8}}}, "values": {"surface_energy_J_per_m2": 0.58, "work_function_eV": null, "tensile_surface_stress_averaged_over_directions_N_per_m": -0.3, "outer_atoms_move_out_from_slab_middle_A": {"O": -0.81}}, "ground_state": {"method": "r²SCAN", "program": "dft", "energy_above_hull_meV_per_atom": 93, "magnetic_order": "none"}, "notes_on_the_results": {"notes": ["The crystal has next to no gap, but the slab has one of 0.23 eV, and its Fermi level is taken at the middle of that. So its levels are unreliable, and aren't given as values.", "Relaxing forms new Bi–O bonds of 2.03 Å in place of severed ones.", "It moves O atoms by up to 1.9 Å, so the values are of a face that has rearranged, and may no longer end as it was cut.", "Relaxed in a learned potential, the crystal itself gains a little by distorting, which may have lowered this surface energy by up to 0.05 J/m².", "The cut breaks 15.7 Bi–O (2.19 to 2.49 Å) bonds per nm², besides 3.5 Bi–O (2.88 Å) contacts, for the two new faces together.", "Another cut of this face, which the learned potential puts about as low or lower, wasn't calculated to the end or failed a check.", "The remaining notes are on the crystal's structure and ground state.", "By the formula's charges, its Bi has a partly filled s shell, so in the real crystal those ions may split into two valences and open a gap. In our tests BaBiO₃, SrBiO₃ and BiO₂ were metals with one Bi site, but had gaps in lower forms with two."]}, "run_times": {"this_property": ["The learned potential PET-OMat, first guess at the structure, which DFT may not use (20 atoms): 11 s on 4 vCPUs (AMD EPYC).", "The learned potential PET-OMat, screening and relaxations of candidate slabs, 4 runs (at most 112 atoms): from 89 s (1 face) to 8.0 min (13 faces) on 16 vCPUs, summing to 13 min.", "r²SCAN relaxation in a fixed cell, 5 runs (80 atoms, 16 k-points, cell with vacuum): from 3.5 min (9 steps) to 10 min (18 steps) on 16 vCPUs (AMD EPYC), summing to 30 min.", "r²SCAN single point, 8 runs: from 57 s (20 atoms, 720 k-points) to 3.8 min (80 atoms, 30 k-points, cell with vacuum) on 16 vCPUs (AMD EPYC), summing to 17 min.", "r²SCAN single point with band energies, 3 runs (80 atoms, 30 k-points, bands at 14 k-points, cell with vacuum): 3.1 to 4.5 min each on 16 vCPUs (AMD EPYC), summing to 11 min.", "Together these used 19 vCPU-hours.", "These runs were for 5 cuts of its faces together."]}}